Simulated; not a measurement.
{"formula": "Mn12O7F17", "space_group": "P1", "property": "orbital make-up of the electronic states", "method": {"name": "r²SCAN+U (U = 1.7 eV on Mn), with Löwdin's projections of the states", "program": "our DFT code", "known_error": "In our tests on eleven compounds of Cr to Ni, VASP's U, which acts on other orbitals than our DFT code's, gave the d states 1 to 9 points more of the valence edge, in one made the lowest empty state another band's, and moved the d states' centre up by up to 0.4 eV and the anion's p down by up to 0.6 in the five where those were compared, while another choice of orbitals often changes a share by 10 to 60% of itself."}, "notes": ["Our DFT code projects the states on free atoms' orbitals, made orthogonal by Löwdin's method, and our own script averages over energy, so counts and shares are approximate.", "A shell's centre is the mean energy of the middle 80% of its filled states, over all its element's atoms, and its marks are the means around their 10% and 90% points. Its count includes its share of the bonds, so a formally empty shell has one too.", "What a shell has below the lowest energy that is counted, as in the 2s bands of N, O and F, is left out, so its count can be short.", "Energies are from the Fermi level, and states are counted down to −12 eV. A shell may have gaps between its marks, so its centre is a mean and needn't be a level. Weight in a distant band can pull a mark far out, and the centre too.", "The U lowers the filled states of the shell that it acts on and raises the empty ones, so these figures depend on its size.", "Densities of states are of both spins, and are converged to about 5%, except beside narrow peaks and in dips. Those at the Fermi level are averaged over about 0.1 eV, so beside a steep edge they take in its tail.", "The rest of the states lies in shells that aren't named, such as most elements' outer s, or in no orbital, as between the atoms. Most metals' empty p shells aren't projected on, so their neighbours' counts and shares take in part of that weight.", "The remaining notes are on the crystal's structure and ground state.", "r²SCAN+U can choose the wrong magnetic order, or give one to a crystal that really has none."], "caution": "The crystal's structure or ground state is in some doubt; see the notes after the results.", "structure": {"cell": {"a": 4.745, "b": 5.698, "c": 15.631, "alpha": 89.37, "beta": 89.72, "gamma": 84.93}, "sites": [["Mn", "1a", 0, 0, 0], ["Mn", "1a", 0.0064, 0.6609, 0.1573], ["Mn", "1a", 0.02, 0.9677, 0.3269], ["Mn", "1a", 0.0253, 0.6711, 0.8195], ["Mn", "1a", 0.0159, 0.6502, 0.488], ["Mn", "1a", 0.4741, 0.4885, 0.3192], ["Mn", "1a", 0.4745, 0.4969, 0.6527], ["Mn", "1a", 0.4806, 0.1695, 0.4947], ["Mn", "1a", 0.5014, 0.5004, 0.9764], ["Mn", "1a", 0.502, 0.1703, 0.8193], ["Mn", "1a", 0.5153, 0.1684, 0.156], ["Mn", "1a", 0.9861, 0.9649, 0.6677], ["O", "1a", 0.2147, 0.71, 0.7133], ["O", "1a", 0.223, 0.7006, 0.3887], ["O", "1a", 0.2831, 0.4305, 0.2056], ["O", "1a", 0.2809, 0.4309, 0.8675], ["O", "1a", 0.28, 0.4485, 0.5489], ["O", "1a", 0.7815, 0.9382, 0.7712], ["O", "1a", 0.7854, 0.9315, 0.1101], ["F", "1a", 0.2079, 0.9515, 0.56], ["F", "1a", 0.2441, 0.7057, 0.0538], ["F", "1a", 0.2622, 0.9272, 0.2155], ["F", "1a", 0.2701, 0.9309, 0.8893], ["F", "1a", 0.2696, 0.2017, 0.3806], ["F", "1a", 0.2776, 0.2012, 0.7137], ["F", "1a", 0.3113, 0.2082, 0.0442], ["F", "1a", 0.7343, 0.4164, 0.4292], ["F", "1a", 0.7244, 0.4431, 0.7543], ["F", "1a", 0.7464, 0.2092, 0.9208], ["F", "1a", 0.7352, 0.2013, 0.2673], ["F", "1a", 0.7319, 0.2017, 0.6087], ["F", "1a", 0.7622, 0.4255, 0.0907], ["F", "1a", 0.7585, 0.9221, 0.4403], ["F", "1a", 0.7909, 0.697, 0.2664], ["F", "1a", 0.7692, 0.7005, 0.5907], ["F", "1a", 0.8185, 0.7032, 0.9287]], "relaxed_in": "r²SCAN+U (U = 1.7 eV on Mn)", "starting_structure": "a calculated one from the Materials Project"}, "values": {"filled_shells": {"Mn 3d": {"electrons_per_atom": 5.0, "centre_eV": -3.76, "lower_mark_eV": -6.7, "upper_mark_eV": -1.4}, "O 2p": {"electrons_per_atom": 5.1, "centre_eV": -3.72, "lower_mark_eV": -6.3, "upper_mark_eV": -1.4}, "F 2p": {"electrons_per_atom": 5.7, "centre_eV": -5.69, "lower_mark_eV": -7.3, "upper_mark_eV": -3.6}}, "states_at_the_fermi_level_per_eV_per_atom": 0.14, "mean_states_per_eV_per_atom_in_ranges_from_the_fermi_level": {"−1.5 to 0 eV": 0.25, "−0.3 to 0 eV": 0.091, "0 to 0.3 eV": 0.095, "0 to 1.5 eV": 0.12}, "shares_at_the_fermi_level_percent": {"Mn 3d": 55, "O 2p": 28, "F 2p": 12, "the rest": 6}, "states_at_the_fermi_level_per_eV_per_atom_of_its_element": {"Mn 3d": 0.24, "O 2p": 0.21, "F 2p": 0.037}}, "ground_state": {"method": "r²SCAN+U", "program": "our DFT code", "energy_above_hull_meV_per_atom": 54, "magnetic_order": "ferromagnetic", "kind_of_order_is_decided_in_this_method": false}, "notes_on_the_results": {"notes": ["Within 1.5 eV of the Fermi level the density of states, per eV and atom and averaged over about 0.1 eV, is highest (0.56) at −1.45 eV. Within 1.5 eV of the Fermi level it is lowest (0.033) at +0.25 eV.", "The remaining notes are on the crystal's structure and ground state.", "The magnetic order is undecided, since the lowest states are too close to rank with confidence.", "The electrons with a U may settle in several states, and this is the lowest that a search found in this cell.", "The crystal comes out as a metal with its U, which suits insulators: a U favours moments, and an order of charges or orbitals that would open a gap can be missed."]}, "run_times": {"this_property": ["Our DFT code, r²SCAN+U single point with density of states (36 atoms, 144 k-points, 840-point k-mesh for the density of states, spin-polarised): 32 min on 16 vCPUs (Intel Xeon)."]}}